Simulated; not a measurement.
{"formula": "Y3ScZn", "space_group": "Cmcm", "property": "relaxed structure and formation energy", "method": {"name": "r²SCAN", "program": "dft", "known_error": "On alloys and other crystals with few anions or none in our tests, it missed measured formation enthalpies by 0.05 eV per atom and volumes by 1.5% on average. Its competing phases and elements may have used any of our builds. Put on one zero, their energies agreed within 0.13 meV per atom in nine of ten, but about one magnetic run in fifty ended in another state."}, "notes": ["A learned potential took the relaxation's first steps, and DFT finished it. No distortion of lower symmetry was looked for, except any that an order of spins or orbitals brings, so the crystal may be unstable against one.", "The hull is built from a list of measured and predicted phases of these elements, in the same method. Most of those were relaxed by a learned potential and then loosely by DFT, which in a few left the potential's cell as it was.", "In our tests the cohesive energies of 22 transition metals missed by 0.4 eV per atom on average, and a compound carries its elements' errors in proportion.", "The states at the Fermi level are averaged over about 0.1 eV.", "A label such as Y1 counts that element's sites, in the structure's order.", "The formation energy is relative to hcp Y (ferromagnetic in r²SCAN, unlike the real metal; the moments lower that metal by about 40 meV per Y atom), hcp Sc (ferromagnetic in r²SCAN, unlike the real metal; the moments lower that metal by about 40 meV per Sc atom) and hcp Zn.", "Our list of phases has no other structure of this formula, so none was compared."], "caution": "Some of these results are doubtful; see the notes after them.", "values": {"formation_energy_eV_per_atom": -0.111, "energy_above_hull_meV_per_atom": 59, "cohesive_energy_eV_per_atom": 3.68, "band_gap_eV": 0.0, "states_at_fermi_level_per_eV_per_atom": 0.96, "unenhanced_sommerfeld_coefficient_mJ_per_K2_per_mol_of_atoms": 2.27, "density_g_per_cm3": 4.61, "volume_Å3_per_atom": 27.16, "magnetic_order": "antiferromagnetic", "kind_of_order_is_decided_in_this_method": true, "net_moment_μB_per_formula_unit": 0.0, "dimensions_of_bonding": 3, "is_polar": false, "nearest_neighbours_Å": {"Y–Zn": 3.03, "Y–Sc": 3.33}, "neighbours": {"Y1": "6 Zn (2 at 3.04 and 4 at 3.21 Å) and 8 Y at 3.55 to 3.84 Å", "Y2": "4 Sc (2 at 3.33 and 2 at 3.44 Å) and 8 Y (4 at 3.37, 2 at 3.57 and 2 at 3.84 Å)", "Y3": "2 Zn at 3.03 Å (72° apart), 8 Y (4 at 3.37, 2 at 3.55 and 2 at 3.57 Å) and 2 Sc at 3.53 Å [anticuboctahedron]", "Sc": "6 Y (2 at 3.33, 2 at 3.44 and 2 at 3.53 Å) and 6 Sc (4 at 3.34 and 2 at 3.57 Å) [anticuboctahedron]", "Zn": "8 Y (2 at 3.03, 2 at 3.04 and 4 at 3.21 Å)"}, "shortest_distances_of_other_pairs_Å": {"Zn–Zn": 3.56}, "lowest_mixture_of_other_formulas": [{"formula": "Y", "share_of_atoms": 0.4}, {"formula": "Sc2Zn", "space_group": "Pnma", "share_of_atoms": 0.3, "formation_energy_eV_per_atom": -0.295, "structure_is_from": "OQMD"}, {"formula": "Y2Zn", "space_group": "Pnma", "share_of_atoms": 0.3, "formation_energy_eV_per_atom": -0.273, "structure_is_from": "OQMD"}], "energy_above_that_mixture_meV_per_atom": 59}, "structure": {"cell": {"a": 3.569, "b": 28.584, "c": 5.325}, "sites": [["Y", "4c", 0, 0.0449, 0.25], ["Y", "4c", 0, 0.6636, 0.25], ["Y", "4c", 0, 0.8729, 0.25], ["Sc", "4c", 0, 0.2665, 0.25], ["Zn", "4c", 0, 0.4587, 0.25]], "relaxed_in": "r²SCAN", "before_relaxation": {"source": "a calculated one from the Alexandria database", "space_group": "Cmcm", "cell": {"a": 3.577, "b": 28.572, "c": 5.291}, "sites": [["Y", "4c", 0, 0.0459, 0.25], ["Y", "4c", 0, 0.6632, 0.25], ["Y", "4c", 0, 0.8722, 0.25], ["Sc", "4c", 0, 0.2664, 0.25], ["Zn", "4c", 0, 0.4591, 0.25]]}}, "notes_on_the_results": {"notes": ["DFT often gives a metal weak moments that the real one lacks, so this one's may not be real.", "In its magnetic order, a distortion shifts atoms by up to 0.02 Å, which is averaged out in the structure that is given."]}, "run_times": {"relaxation_and_ground_state": ["The learned potential PET-MAD, first guess at the structure, which DFT may not use (10 atoms): 16 s on 4 vCPUs (AMD EPYC).", "r²SCAN single point, 2 runs (10 atoms): 25 s (288 k-points, light settings) and 40 s (60 k-points, spin-polarised) on 4 vCPUs (AMD EPYC).", "r²SCAN single point, 15 runs (spin-polarised): from 20 s (10 atoms, 288 k-points, light settings) to 86 s (20 atoms, 144 k-points, light settings) on 16 vCPUs (AMD EPYC), summing to 10 min.", "r²SCAN relaxation, 4 runs (spin-polarised): from 41 s (10 atoms, 288 k-points, 5 steps) to 2.0 min (20 atoms, 96 k-points, 6 steps) on 16 vCPUs (AMD EPYC), summing to 5.9 min.", "r²SCAN single point, 4 runs (20 atoms, 144 k-points, spin-polarised, light settings): 80 to 98 s each on 16 vCPUs (AMD EPYC), summing to 5.8 min.", "r²SCAN single point with band energies (20 atoms, 225 k-points, bands at 130 k-points, spin-polarised): 2.0 min on 16 vCPUs (AMD EPYC).", "Together these used 6.6 vCPU-hours."]}}